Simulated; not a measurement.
{"formula": "SrY5", "space_group": "Cm", "property": "orbital make-up of the electronic states", "method": {"name": "r²SCAN, with Löwdin's projections of the states", "program": "our DFT code", "known_error": "In our tests on 61 crystals, our DFT code and VASP agreed within 0.05 eV on a centre and 1 point on a share nine times in ten, but another choice of orbitals often changes a share by 10 to 60% of itself, and typically moves a centre by 0.1 eV, or by 0.3 for an early metal's d and 0.7 for a metal's p."}, "notes": ["Our DFT code projects the states on free atoms' orbitals, made orthogonal by Löwdin's method, and our own script averages over energy, so counts and shares are approximate.", "A shell's centre is the mean energy of the middle 80% of its filled states, over all its element's atoms, and its marks are the means around their 10% and 90% points. Its count includes its share of the bonds, so a formally empty shell has one too.", "Energies are from the Fermi level, and states are counted down to −17 eV. A shell may have gaps between its marks, so its centre is a mean and needn't be a level. Weight in a distant band can pull a mark far out, and the centre too.", "Densities of states are of both spins, and are converged to about 5%, except beside narrow peaks and in dips. Those at the Fermi level are averaged over about 0.1 eV, so beside a steep edge they take in its tail.", "The rest of the states lies in shells that aren't named, such as most elements' outer s, or in no orbital, as between the atoms. Most metals' empty p shells aren't projected on, so their neighbours' counts and shares take in part of that weight.", "The empty d shell of Sr is projected on for the shares, and not for the counts.", "The d shells of Sr and Y are wide enough to take in part of the neighbours' states, so their weight in the filled states and at the Fermi level can be too high.", "The remaining notes are on the crystal's structure and ground state.", "r²SCAN can give a metal moments that are too large, or that the real one lacks, and can choose the wrong order."], "values": {"filled_shells": {"Y 4d": {"electrons_per_atom": 2.1, "centre_eV": -0.89, "lower_mark_eV": -1.9, "upper_mark_eV": -0.2}}, "states_at_the_fermi_level_per_eV_per_atom": 0.99, "mean_states_per_eV_per_atom_in_ranges_from_the_fermi_level": {"−1.5 to 0 eV": 1.19, "−0.3 to 0 eV": 0.91, "0 to 0.3 eV": 0.9, "0 to 1.5 eV": 1.45}, "shares_at_the_fermi_level_percent": {"Y 4d": 79, "Sr 4d": 9, "the rest": 12}, "states_at_the_fermi_level_per_eV_per_atom_of_its_element": {"Sr 4d": 0.55, "Y 4d": 0.93}}, "structure": {"cell": {"a": 13.62, "b": 3.714, "c": 8.795, "beta": 104.27}, "sites": [["Sr", "2a", 0, 0, 0], ["Y", "2a", 0.0568, 0, 0.6035], ["Y", "2a", 0.3262, 0, 0.6579], ["Y", "2a", 0.3825, 0, 0.2889], ["Y", "2a", 0.6688, 0, 0.341], ["Y", "2a", 0.7272, 0, 0.9383]], "relaxed_in": "r²SCAN", "starting_structure": "a calculated one from the Alexandria database"}, "ground_state": {"method": "r²SCAN", "program": "our DFT code", "energy_above_hull_meV_per_atom": 92, "magnetic_order": "antiferromagnetic"}, "notes_on_the_results": {"notes": ["Within 1.5 eV of the Fermi level the density of states, per eV and atom and averaged over about 0.1 eV, is highest (1.99) at +1.20 eV. Within 1.5 eV of the Fermi level it is lowest (0.83) at −0.15 eV."]}, "run_times": {"this_property": ["Our DFT code, r²SCAN single point with density of states, 2 runs (12 atoms, 10×10×10 k-mesh, 18×18×18 k-mesh for the density of states, spin-polarised): 48 to 63 min each on 16 vCPUs (Intel Xeon).", "Of these, the runs added for the analysis of the shells (methods run: r²SCAN) used 17 vCPU-hours.", "Of these, the runs added for the analysis of the Fermi level (methods run: r²SCAN) used 13 vCPU-hours.", "A calculation may also rest on runs that weren't added for it."]}}